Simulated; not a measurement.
{"formula": "Sr2PbSnSe4", "space_group": "P2/m", "property": "Mössbauer parameters", "of": {"nucleus": "119Sn"}, "method": {"name": "r²SCAN+rVV10", "program": "dft", "known_error": "In our tests its isomer shifts missed 27 measured ones by 0.12 mm/s on average, and its splittings were typically a quarter off, and too large for tin(II)."}, "notes": ["The parameters are for atoms at rest. Velocities are for the γ ray of 23.87 keV. The splitting has the sign of eQVzz, for the excited level's tabulated quadrupole moment Q of −132 mb (Stone, IAEA, INDC(NDS)-0833, 2021).", "The isomer shift is against CaSnO₃ or SnO₂, from the density at the nucleus by a straight line that is fitted to the measured shifts of 27 sites. How well it ranks similar crystals hasn't been tested.", "Spin–orbit coupling is left out, which can move the gradients at and beside Pb and Sn. In our tests it moved some heavy elements' by next to nothing, and Bi's in Bi₂Se₃ by over half.", "The remaining notes are on the crystal's structure and ground state.", "Without spin–orbit coupling, the gap in r²SCAN+rVV10 of a compound of Pb, Bi or Po can be far wider than the real one, as it is in PbTe and Bi₂Te₃.", "With spin–orbit coupling a gap in r²SCAN+rVV10 is usually too narrow, so it needn't be nearer the real one than the gap without."], "values": {"sites": {"Sn": {"isomer_shift_mm_per_s": 4.02, "quadrupole_splitting_mm_per_s": -0.03, "Vzz_1e21_V_per_m2": 0.41, "asymmetry": 0.13, "Vzz_axis": "at 53° to its shortest bond (to Se)"}}}, "structure": {"cell": {"a": 7.553, "b": 4.362, "c": 7.586, "beta": 109.39}, "sites": [["Sr", "1a", 0, 0, 0], ["Sr", "1e", 0.5, 0.5, 0], ["Pb", "1f", 0, 0.5, 0.5], ["Sn", "1g", 0.5, 0, 0.5], ["Se", "2m", 0.2522, 0, 0.7483], ["Se", "2n", 0.2539, 0.5, 0.2535]], "relaxed_in": "r²SCAN+rVV10", "starting_structure": "a calculated one from the Alexandria database"}, "ground_state": {"method": "r²SCAN+rVV10", "program": "dft", "energy_above_hull_meV_per_atom": 50, "magnetic_order": "none"}, "notes_on_the_results": {"notes": ["By Löwdin's projections, Sn's valence shell holds 1.92 s and 1.58 p electrons, of which the p orbital along the axis of Vzz holds 0.52 electrons, and the two across it 0.53 each on average. These counts move charge from anions to cations, so they compare only between sites with like neighbours, and to about 0.03 electron. In our tests an imbalance of under 0.2 electron followed the gradient poorly. In a few test crystals an s electron was worth about +3.6 mm/s of shift, and a p electron −0.4."]}, "run_times": {"this_property": ["r²SCAN+rVV10 single point with electric field gradients (8 atoms, 168 k-points): 35 s on 4 vCPUs (Intel Xeon).", "r²SCAN+rVV10 single point (8 atoms, 168 k-points): 43 s on 4 vCPUs (Intel Xeon).", "Together these used 5.2 vCPU-minutes."]}}